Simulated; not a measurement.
{"formula": "MgV2O6", "space_group": "Pbcn", "property": "point defect", "of": {"defect": "N on O's site", "site": ["O", "8d", 0.2464, 0.3617, 0.4021]}, "method": {"name": "r²SCAN supercell at one k-point, searched from several starting structures in PBEsol, corrected for its size, and set against HSE06's band edges", "program": "VASP 6.6.1, with our DFT code for the band edges and the permittivity, and pydefect 0.10.1 for the correction", "known_error": "Twenty-four acceptors' levels were 0.26 eV from measured ones on average, and mostly too deep; formation energies were 0.5 eV off for Schottky and Frenkel pairs, nearly all in halides, and a like calculation of neutral oxygen vacancies was 0.8 eV off."}, "notes": ["No charge more positive than +3 was calculated, though it may reach one, so a level may be missing, and the formation energy too high. Only the nearest neighbours are listed, so longer bonds may be left out. In such a compound of V, HSE06's gap may be too wide as well as too narrow, and the levels' depths err with it. The edges' error also passes into the formation energies of charged states, and of those with a shallow or localised carrier.", "The remaining notes are on the crystal's structure and ground state.", "A real form can lie above another if it is made at high pressure or temperature. DFT can also misrank two forms, as r²SCAN puts rutile above anatase, and hcp Co above bcc.", "In our tests on thirteen oxides of pentavalent V, the gap in r²SCAN was from 13% narrower than the measured one to 30% wider, and more often wider."], "caution": "The crystal's structure or ground state is in some doubt; see the notes after the results.", "structure": {"cell": {"a": 13.548, "b": 5.57, "c": 4.8}, "sites": [["Mg", "4c", 0, 0.1825, 0.25], ["V", "8d", 0.1624, 0.3154, 0.7452], ["O", "8d", 0.0837, 0.1219, 0.6022], ["O", "8d", 0.0986, 0.401, 0.0476], ["O", "8d", 0.2464, 0.3617, 0.4021]], "relaxed_in": "r²SCAN", "starting_structure": "a calculated one from the Materials Project"}, "values": {"host_band_gap_eV": 3.56, "stable_charges": [3, 2, 1, -1], "further_charges_may_be_stable": true, "transition_levels": [{"charges": "+3/+2", "above_valence_band_eV": 1.17, "below_conduction_band_eV": 2.39}, {"charges": "+2/+1", "above_valence_band_eV": 1.46, "below_conduction_band_eV": 2.1}, {"charges": "+1/-1", "above_valence_band_eV": 1.89, "below_conduction_band_eV": 1.67}], "formation_energy_with_fermi_level_at_valence_band_top_eV": {"+3": -0.4, "+2": 0.77, "+1": 2.23, "0": 4.2, "-1": 6.0}, "formation_energy_with_fermi_level_in_mid_gap_eV": 4.01, "growth_for_these_energies": {"favours_the_defect": "most", "chemical_potentials_from_elements_at_0_K_eV": {"N": -1.03, "O": -1.38}, "in_equilibrium_with": ["the phases into which the crystal would decompose, in its place", "N₂ gas at 1000 K and 1 bar", "solid Mg₂V₂O₇ from the Materials Project", "solid V₆O₁₃ from the Materials Project"]}, "unpaired_electrons": {"+3": 0, "+2": 1, "+1": 0, "-1": 0}, "capture_of_a_carrier": {"charge_before": -1, "captures": "hole", "zero_phonon_line_eV": 1.81, "relaxation_energy_eV": 0.84, "mean_phonon_energy_meV": 64, "huang_rhys_factor": 13.2, "classical_barrier_to_nonradiative_capture_eV": 0.28, "emission_peak_if_radiative_eV": 0.97, "emission_width_at_300_K_eV": 0.59}}, "ground_state": {"method": "r²SCAN", "program": "our DFT code", "energy_above_hull_meV_per_atom": 21, "magnetic_order": "none"}, "notes_on_the_results": {"notes": ["Charges from +3 to −1 were calculated, in a supercell of 144 atoms whose images lie 11.1 Å apart. There, at one mean-value k-point, away from Γ, VASP relaxed 15 defect structures with PBEsol, and then, with r²SCAN, the best at each charge that the defect held. A relaxation stops, often at its first step in the second functional, once it is predicted to gain under 4 meV more in the first or 8 meV in the second, and that gain is counted. One that runs out of steps may have up to 50 meV left. The size correction (after Kumagai and Oba) uses a static permittivity of 17 to 29 by axis. Of three sites it is on the one that is lowest at a charge of −1, by 0.09 and 0.22 eV in PBEsol. Its other charges were started only there, and on another site its levels may differ.", "Aligned by the mean electrostatic potential, HSE06's valence-band top lies 0.63 eV below r²SCAN's, and its conduction-band bottom 0.49 eV above r²SCAN's, whose gap is 2.45 eV with the supercell's settings. Unless it is said below, a deep level stays put while those edges move, so its depth changes by that edge's shift.", "The level (+1/−1) takes more than one electron at once, but there the charge 0 lies 0.08 eV higher, so near that a negative U isn't shown.", "At a charge of −1, it has 2 V at 1.74 to 1.93 Å, where O had 2 V at 1.75 to 2.02 Å. At a charge of +1, it has 1 O at 1.45 Å and 1 V at 2.19 Å, where O had 2 V at 1.75 to 2.02 Å (of which 1 V is now 2.03 Å away), and lies 0.6 Å off the site. At a charge of +2, with one unpaired electron and 53% of the atoms' spin on one N, it has 1 O at 1.35 Å, where O had 2 V at 1.75 to 2.02 Å (of which 2 V are now 2.06 to 2.24 Å away), and lies 0.6 Å off the site, and one O atom has moved 0.8 Å towards the defect's site. At a charge of +3, it has 1 O at 1.22 Å and 1 V at 2.20 Å, where O had 2 V at 1.75 to 2.02 Å (of which 1 V is now 2.19 Å away), and lies 0.8 Å off the site, and one O atom has moved 1.0 Å towards the defect's site.", "These energies put the crystal 8 meV per atom above its competing phases of other formulas, which is within the functional's error, so it is taken as level with them, which narrows the chemical potentials' range or fixes them.", "At a charge of −1 the defect can capture a hole from the valence-band top, which frees 1.81 eV. The atoms then move, by 1.9 amu^½ Å in mass-weighted distance, and give 0.84 eV to phonons, so the emission peaks at 0.97 eV. Of that relaxation, 0.23 eV is the correction for the cell's size, mostly for the ions' polarisation beyond it. The motion and its forces are only those within the cell. By the forces that set off that motion, the phonons' mean energy is 64 meV, and so the Huang–Rhys factor is 13. That makes the band 0.54 eV wide at half its height in the cold, and 0.59 eV at 300 K. The two states' parabolas cross 0.28 eV up, which is the classical barrier to capture without light. Any error in HSE06's gap passes into these energies. This capture is at the level (0/−1), 1.81 eV above the valence-band top and 1.75 eV below the conduction-band bottom. That isn't among the levels above, since the state at a charge of 0 misses being stable by 0.08 eV where it comes nearest. In that state, with one unpaired electron and 58% of the atoms' spin on one N, it has 3 V at 1.91 to 2.17 Å, where O had 3 V at 1.75 to 2.26 Å. Stiff modes rule the phonons' mean energy, so the Huang–Rhys factor is a lower bound. The hole is taken from its band's edge, though by this method it first traps itself in this crystal, by 0.38 eV, which would lower the zero-phonon line by as much. In our tests in GaN, this method's emission peaks were 0.15 to 0.9 eV too low.", "N₂ and O₂ are taken as no richer than at 1000 K and 1 bar, and all else is at 0 K. With the Fermi level less than 0.13 eV above the valence-band top its energy is below zero, so it would form until it had pushed the Fermi level back.", "The remaining notes are on the crystal's structure and ground state.", "The crystal lies 21 meV per atom above another structure of this formula, one built by analogy with a form of NiV₂O₆, in space group C2/c.", "Another structure of this formula, a measured one (COD 1522587) in space group C2/m, lies 8 meV per atom below the crystal."]}, "run_times": {"this_property": ["Our DFT code, r²SCAN single point (36 atoms, 24 k-points): 20 s on 4 vCPUs (AMD EPYC).", "Our DFT code, HSE06 single point with band energies (36 atoms, 24 k-points, bands at 2 k-points): 2.7 min on 16 vCPUs (AMD EPYC).", "Our DFT code, r²SCAN single point with band energies (36 atoms, 64 k-points, bands at 4 k-points): 12 s on 16 vCPUs (AMD EPYC).", "Our DFT code, r²SCAN DFPT Γ-point phonons, permittivity and Born charges with their ground state (36 atoms, 40 k-points, further k-points of its own for the field's response): 2.1 min on 16 vCPUs (AMD EPYC).", "pydefect, finite-size charge corrections, 17 runs: 2 to 4 s each on 4 vCPUs, summing to 45 s.", "Its runs, timed or not, include those on the perfect crystal, and any on an element, but not those behind its hull of competing phases."]}}